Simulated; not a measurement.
{"series": "added HBr (1/2 for each (1×1) cell), on bare (110) faces of the class: compound semiconductor", "what_changes": "the material, and with it the slab's cell and thickness", "about": "These values are gathered from the members' own records, and the series may have further members that aren't given here. A pair of members is compared in the methods that have both. The methods disagree on it if two put it in opposite orders, each by more than any stated margin, and it's otherwise too close to tell if one is within that margin. Signs are counted likewise. A percentage is null where the mean size is within the margin. Agreement between methods doesn't show that they're right.", "quantities": [{"quantity": "the mean energy of HBr(g) → HBr(surface, split or whole), in eV", "methods_and_checks": ["r²SCAN+rVV10, on the lowest structures that a search on learned potentials and DFT's relaxations found. A mean or a change counts from the starting surface. RPBE, rev-vdW-DF2 and HSE06 are single points on the r²SCAN+rVV10 structures and lattice, and of those only rev-vdW-DF2 has dispersion. The cell keeps the untreated lattice, so a modified layer can be strained. Energies have no zero-point, thermal or spin–orbit terms, and none is a barrier. Against measurements, r²SCAN+rVV10 overbound atoms on metals by a mean 12% of their bonds (28% for halogens), where RPBE erred by 5%, and its shifts of levels were off by 38%. Both missed our marks. No binding energy was checked on a semiconductor."], "members": [{"member": "bare GaAs(110), at 2.2 per nm²", "note": "The added atoms lie on the surface, and break none of its back bonds. Still whole: 0 of the 3 HBr.", "r²SCAN+rVV10": -1.58, "RPBE": -0.89, "rev-vdW-DF2": -1.34, "HSE06": -1.29}, {"member": "bare InP(110), at 2.0 per nm²", "note": "The added atoms lie on the surface, and break none of its back bonds. Still whole: 0 of the 3 HBr.", "r²SCAN+rVV10": -1.87, "RPBE": -1.25, "rev-vdW-DF2": -1.67, "HSE06": -1.61}], "agreement": {"margin": 0.03, "all methods": {"on_each_member's_sign": {"agree": 2, "disagree": 0}, "on_each_pair's_order": {"agree": 1, "disagree": 0}}, "RPBE against r²SCAN+rVV10": {"on_each_member's_sign": {"agree": 2, "disagree": 0}, "on_each_pair's_order": {"agree": 1, "disagree": 0}, "mean_difference": 0.655, "mean_absolute_difference_as_percent_of_the_mean_size": 38.0, "mean_absolute_difference_in_changes_between_members_as_percent_of_their_mean_size": 24.1}, "rev-vdW-DF2 against r²SCAN+rVV10": {"on_each_member's_sign": {"agree": 2, "disagree": 0}, "on_each_pair's_order": {"agree": 1, "disagree": 0}, "mean_difference": 0.22, "mean_absolute_difference_as_percent_of_the_mean_size": 12.8, "mean_absolute_difference_in_changes_between_members_as_percent_of_their_mean_size": 13.8}, "HSE06 against r²SCAN+rVV10": {"on_each_member's_sign": {"agree": 2, "disagree": 0}, "on_each_pair's_order": {"agree": 1, "disagree": 0}, "mean_difference": 0.275, "mean_absolute_difference_as_percent_of_the_mean_size": 15.9, "mean_absolute_difference_in_changes_between_members_as_percent_of_their_mean_size": 10.3}}}, {"quantity": "the rise of the vacuum level over the slab's inside, in eV", "methods_and_checks": ["r²SCAN+rVV10, on the lowest structures that a search on learned potentials and DFT's relaxations found. A mean or a change counts from the starting surface. RPBE, rev-vdW-DF2 and HSE06 are single points on the r²SCAN+rVV10 structures and lattice, and of those only rev-vdW-DF2 has dispersion. The cell keeps the untreated lattice, so a modified layer can be strained. Energies have no zero-point, thermal or spin–orbit terms, and none is a barrier. Against measurements, r²SCAN+rVV10 overbound atoms on metals by a mean 12% of their bonds (28% for halogens), where RPBE erred by 5%, and its shifts of levels were off by 38%. Both missed our marks. No binding energy was checked on a semiconductor."], "members": [{"member": "bare GaAs(110), at 2.2 per nm²", "r²SCAN+rVV10": 0.61, "RPBE": 0.64, "rev-vdW-DF2": 0.62, "HSE06": 0.66}, {"member": "bare InP(110), at 2.0 per nm²", "r²SCAN+rVV10": 0.71, "RPBE": 0.72, "rev-vdW-DF2": 0.7, "HSE06": 0.75}], "agreement": {"margin": 0.03, "all methods": {"on_each_member's_sign": {"agree": 2, "disagree": 0}, "on_each_pair's_order": {"agree": 1, "disagree": 0}}, "RPBE against r²SCAN+rVV10": {"on_each_member's_sign": {"agree": 2, "disagree": 0}, "on_each_pair's_order": {"agree": 1, "disagree": 0}, "mean_difference": 0.02, "mean_absolute_difference_as_percent_of_the_mean_size": 3.0, "mean_absolute_difference_in_changes_between_members_as_percent_of_their_mean_size": 20.0}, "rev-vdW-DF2 against r²SCAN+rVV10": {"on_each_member's_sign": {"agree": 2, "disagree": 0}, "on_each_pair's_order": {"agree": 1, "disagree": 0}, "mean_difference": 0.0, "mean_absolute_difference_as_percent_of_the_mean_size": 1.5, "mean_absolute_difference_in_changes_between_members_as_percent_of_their_mean_size": 20.0}, "HSE06 against r²SCAN+rVV10": {"on_each_member's_sign": {"agree": 2, "disagree": 0}, "on_each_pair's_order": {"agree": 1, "disagree": 0}, "mean_difference": 0.045, "mean_absolute_difference_as_percent_of_the_mean_size": 6.8, "mean_absolute_difference_in_changes_between_members_as_percent_of_their_mean_size": 10.0}}}]}